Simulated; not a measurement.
{"formula": "MgFe6Sn6", "space_group": "P6/mmm", "property": "altermagnetism and spin splitting", "method": {"name": "r²SCAN", "program": "dft", "known_error": "Its classing of a given order agreed with a second analysis for all 137 antiferromagnets in our tests, so it is as sure as the calculated order and structure."}, "notes": ["The values leave out spin–orbit coupling.", "The remaining notes are on the crystal's structure and ground state.", "r²SCAN puts the magnetic metals Cr, Fe and Co too low in energy beside many of their compounds, so one that has been made can seem unstable, most of all where that element is among its competing phases. r²SCAN puts grey tin, the reference for Sn, about 0.1 eV per atom too far below white tin, the metal (against the real difference in Mehl et al., arXiv:2010.07168). So a metal's formation energy can be about 0.1 eV too high for each Sn atom, as our fit to measured intermetallics also finds, with a wide scatter. That changes its energy above the hull only where elemental Sn is a competing phase.", "r²SCAN can give a metal moments that are too large, or that the real one lacks, and can choose the wrong order."], "values": {"is_altermagnet": false, "largest_spin_moment_within_a_sphere_μB": 2.69, "best_other_order_less_best_altermagnet_meV_per_magnetic_atom": -290}, "structure": {"cell": {"a": 5.376, "c": 8.922}, "sites": [["Mg", "1a", 0, 0, 0], ["Fe", "6i", 0.5, 0, 0.2469], ["Sn", "2c", "1/3", "2/3", 0], ["Sn", "2d", "1/3", "2/3", 0.5], ["Sn", "2e", 0, 0, 0.3307]], "relaxed_in": "r²SCAN", "starting_structure": "a guess, made by putting other elements into another crystal's structure, and relaxing or resizing it with learned potentials"}, "ground_state": {"method": "r²SCAN", "program": "dft", "energy_above_hull_meV_per_atom": 97, "magnetic_order": "antiferromagnetic"}, "notes_on_the_results": {"notes": ["In the calculated order, spins are parallel out to 2.69 Å, and opposed in all of the Fe–Fe pairs at 4.41 Å and in all at 4.52 Å. The real crystal's pattern can be another.", "It isn't an altermagnet, since an inversion takes one spin's atoms to the other's, which makes the two spins' bands the same at every k-point. Of the orders that were searched, the best altermagnet lies 290 meV per Fe higher. That compares the best order of each sort on the structure and k-points of the search's rougher runs, and so leaves out what each gains by relaxing."]}}